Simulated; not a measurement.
{"formula": "K3Y2InSe6", "space_group": "C2/m", "property": "electric field gradients and quadrupole couplings", "method": {"name": "r²SCAN+rVV10", "program": "dft", "known_error": "In our tests on 74 crystals, 83 quadrupole couplings of various elements lay typically 10% from the measured ones, and within 25% four times in five, though small ones can be far off."}, "notes": ["The gradients are for atoms at rest. Vzz is the tensor's principal value of largest size. A coupling is the size of eQVzz/h, for the isotope's tabulated quadrupole moment Q (Stone, IAEA, INDC(NDS)-0833, 2021). A site's number counts its element's sites in the structure's order.", "Spin–orbit coupling is left out, which can move the gradients at and beside In. In our tests it moved some heavy elements' by next to nothing, and Bi's in Bi₂Se₃ by over half.", "The remaining notes are on the crystal's structure and ground state.", "The gap in r²SCAN+rVV10 is typically 20 to 30% too narrow, by our tests."], "values": {"sites": {"K1": {"Vzz_1e21_V_per_m2": -1.69, "asymmetry": 0.28, "isotope": "39K", "quadrupole_coupling_size_MHz": 2.47, "highest_NQR_line_MHz": 1.25}, "K2": {"Vzz_1e21_V_per_m2": -1.62, "asymmetry": 0.1, "isotope": "39K", "quadrupole_coupling_size_MHz": 2.37, "highest_NQR_line_MHz": 1.19}, "Y": {"Vzz_1e21_V_per_m2": 1.42, "asymmetry": 0.0}, "In": {"Vzz_1e21_V_per_m2": -0.192, "asymmetry": 0.18, "Vzz_axis": "at 56° to its shortest bond (to Se)", "isotope": "115In", "quadrupole_coupling_size_MHz": 3.59, "highest_NQR_line_MHz": 0.597}, "Se1": {"Vzz_1e21_V_per_m2": 11.6, "asymmetry": 0.05}, "Se2": {"Vzz_1e21_V_per_m2": 11.6, "asymmetry": 0.05}}}, "structure": {"cell": {"a": 7.169, "b": 12.42, "c": 7.941, "beta": 107.54}, "sites": [["K", "2a", 0, 0, 0], ["K", "4g", 0, 0.3319, 0], ["Y", "4h", 0, 0.1665, 0.5], ["In", "2d", 0, 0.5, 0.5], ["Se", "4i", 0.243, 0, 0.7062], ["Se", "8j", 0.2315, 0.337, 0.7057]], "relaxed_in": "r²SCAN+rVV10", "starting_structure": "a calculated one from the Alexandria database"}, "ground_state": {"method": "r²SCAN+rVV10", "program": "dft", "energy_above_hull_meV_per_atom": 37, "magnetic_order": "none"}, "notes_on_the_results": {"notes": ["By Löwdin's projections, In's p orbital along the axis of Vzz holds 0.54 electrons, and the two across it 0.53 each on average. These counts move charge from anions to cations, so they compare only between sites with like neighbours, and to about 0.03 electron. In our tests an imbalance of under 0.2 electron followed the gradient poorly."]}, "run_times": {"this_property": ["r²SCAN+rVV10 single point with electric field gradients (12 atoms, 108 k-points): 17 s on 16 vCPUs (Intel Xeon).", "r²SCAN+rVV10 single point (12 atoms, 108 k-points): 21 s on 16 vCPUs (Intel Xeon).", "Together these used 10 vCPU-minutes."]}}